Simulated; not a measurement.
{"formula": "RhAl6", "space_group": "Cmcm", "property": "orbital make-up of the electronic states", "method": {"name": "r²SCAN, with Löwdin's projections of the states", "program": "our DFT code", "known_error": "In our tests on 61 crystals, our DFT code and VASP agreed within 0.05 eV on a centre and 1 point on a share nine times in ten, but another choice of orbitals often changes a share by 10 to 60% of itself, and typically moves a centre by 0.1 eV, or by 0.3 for an early metal's d and 0.7 for a metal's p."}, "notes": ["Our DFT code projects the states on free atoms' orbitals, made orthogonal by Löwdin's method, and our own script averages over energy, so counts and shares are approximate.", "A shell's centre is the mean energy of the middle 80% of its filled states, over all its element's atoms, and its marks are the means around their 10% and 90% points. Its count includes its share of the bonds, so a formally empty shell has one too.", "Energies are from the Fermi level, and states are counted down to −12 eV, or −17 for Al 3p. A shell may have gaps between its marks, so its centre is a mean and needn't be a level. Weight in a distant band can pull a mark far out, and the centre too.", "Densities of states are of both spins, and are converged to about 5%, except beside narrow peaks and in dips. Those at the Fermi level are averaged over about 0.1 eV, so beside a steep edge they take in its tail.", "The rest of the states lies in shells that aren't named, such as most elements' outer s, or in no orbital, as between the atoms. Most metals' empty p shells aren't projected on, so their neighbours' counts and shares take in part of that weight."], "structure": {"cell": {"a": 7.476, "b": 6.492, "c": 8.961}, "sites": [["Rh", "4c", 0, 0.0324, 0.25], ["Al", "8e", 0.1838, 0, 0], ["Al", "8f", 0, 0.3591, 0.1], ["Al", "8g", 0.1793, 0.6954, 0.25]], "relaxed_in": "r²SCAN", "starting_structure": "a calculated one from the Alexandria database"}, "values": {"filled_shells": {"Rh 4d": {"electrons_per_atom": 8.5, "centre_eV": -4.19, "lower_mark_eV": -6.0, "upper_mark_eV": -2.3}, "Al 3p": {"electrons_per_atom": 2.1, "centre_eV": -4.7, "lower_mark_eV": -9.1, "upper_mark_eV": -1.2}}, "states_at_the_fermi_level_per_eV_per_atom": 0.35, "mean_states_per_eV_per_atom_in_ranges_from_the_fermi_level": {"−1.5 to 0 eV": 0.25, "−0.3 to 0 eV": 0.3, "0 to 0.3 eV": 0.41, "0 to 1.5 eV": 0.42}, "shares_at_the_fermi_level_percent": {"Al 3p": 49, "Rh 4d": 15, "the rest": 37}, "states_at_the_fermi_level_per_eV_per_atom_of_its_element": {"Rh 4d": 0.36, "Al 3p": 0.2}}, "ground_state": {"method": "r²SCAN", "program": "our DFT code", "energy_above_hull_meV_per_atom": 55, "magnetic_order": "none"}, "notes_on_the_results": {"notes": ["Within 1.5 eV of the Fermi level the density of states, per eV and atom and averaged over about 0.1 eV, is highest (0.47) at the upper end of that range. Within 1.5 eV of the Fermi level it is lowest (0.21) at −1.20 eV."]}, "run_times": {"this_property": ["Our DFT code, r²SCAN single point with density of states (14 atoms, 196 k-points, 1,568-point k-mesh for the density of states): 21 s on 16 vCPUs (AMD EPYC)."]}}